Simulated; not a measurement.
{"formula": "La2In3", "space_group": "P4/mbm", "property": "electric field gradients and quadrupole couplings", "method": {"name": "r²SCAN", "program": "dft", "known_error": "In our tests on 74 crystals, 83 quadrupole couplings of various elements lay typically 10% from the measured ones, and within 25% four times in five, though small ones can be far off."}, "notes": ["The gradients are for atoms at rest. Vzz is the tensor's principal value of largest size. A coupling is the size of eQVzz/h, for the isotope's tabulated quadrupole moment Q (Stone, IAEA, INDC(NDS)-0833, 2021). A site's number counts its element's sites in the structure's order.", "Spin–orbit coupling is left out, which can move the gradients at and beside In. In our tests it moved some heavy elements' by next to nothing, and Bi's in Bi₂Se₃ by over half."], "caution": "Some of these results are doubtful; see the notes after them.", "structure": {"cell": {"a": 7.826, "c": 4.951}, "sites": [["La", "4g", 0.1709, 0.6709, 0], ["In", "2b", 0, 0, 0.5], ["In", "4h", 0.3687, 0.8687, 0.5]], "relaxed_in": "r²SCAN", "starting_structure": "a calculated one from the Alexandria database"}, "values": {"sites": {"La": {"Vzz_1e21_V_per_m2": -8.13, "asymmetry": 0.67, "isotope": "139La", "quadrupole_coupling_size_MHz": 40.5, "highest_NQR_line_MHz": 8.27}, "In1": {"Vzz_1e21_V_per_m2": -4.3, "asymmetry": 0.0, "Vzz_axis": "along c", "isotope": "115In", "quadrupole_coupling_size_MHz": 80.3, "highest_NQR_line_MHz": 13.4}, "In2": {"Vzz_1e21_V_per_m2": -16.3, "asymmetry": 0.61, "Vzz_axis": "along c", "isotope": "115In", "quadrupole_coupling_size_MHz": 304, "highest_NQR_line_MHz": 49.1}}}, "ground_state": {"method": "r²SCAN", "program": "dft", "energy_above_hull_meV_per_atom": 32, "magnetic_order": "none"}, "notes_on_the_results": {"notes": ["By Löwdin's projections, In1's p orbital along the axis of Vzz holds 0.86 electrons, and the two across it 0.68 each on average; In2's p orbital along the axis of Vzz holds 0.92 electrons, and the two across it 0.68 each on average. These counts move charge from anions to cations, so they compare only between sites with like neighbours, and to about 0.03 electron. In our tests such counts followed large changes of a gradient, but not always those of about 10%.", "At La, a coarser mesh of k-points may change the gradient by up to a quarter, or by 0.04 × 10²¹ V/m² where it is small."]}, "run_times": {"this_property": ["r²SCAN single point with electric field gradients (10 atoms, 1,408 k-points): 20 s on 16 vCPUs (AMD EPYC).", "r²SCAN single point with electric field gradients (10 atoms, 576 k-points): 29 s on 4 vCPUs (AMD EPYC).", "r²SCAN single point (10 atoms, 300 k-points): 50 s on 4 vCPUs (Intel Xeon).", "Together these used 11 vCPU-minutes."]}}